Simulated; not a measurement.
{"formula": "SnMoF6", "space_group": "C2/m", "property": "surface energy and band edges", "of": {"face": "(1 1 -1)", "terminations": ["F, with F at 1.39 Å and SnMoF2 at 1.89 Å beneath it as cut", "F, with F at 1.39 Å and SnMoF2 at 1.89 Å beneath it as cut"]}, "method": {"name": "r²SCAN+U (U = 2.7 eV on Mo) on a slab", "program": "dft"}, "notes": ["The cut breaks 5.7 Sn–F (2.42 Å) bonds per nm², for the two new faces together.", "The slab's two sides end in the same planes, but their atoms may lie differently, so its energy and stress are their means, and any pair of numbers has one for each.", "In the slab, the orbitals that have a U started from the crystal's own filling. The free atoms were slightly shaken. The outer ions' other fillings weren't searched, and one may lie lower.", "The slab is bare and stoichiometric. A learned potential (PET-OMat) chose its cut and starting positions, from which r²SCAN+U relaxed it.", "The values leave out spin–orbit coupling.", "The remaining notes are on the crystal's structure and ground state.", "The gap in r²SCAN+U may be too narrow, but a U on Mo or W can also open a gap in a crystal that is really a metal.", "r²SCAN+U can choose the wrong magnetic order, or give one to a crystal that really has none.", "With a U, an order of the d orbitals can distort a crystal far more than it really does."], "caution": "The crystal's structure or ground state is in some doubt; see the notes after the results.", "values": {"mean_surface_energy_J_per_m2": null, "ionisation_energy_eV": null, "electron_affinity_eV": null}, "structure": {"cell": {"a": 10.063, "b": 6.146, "c": 5.895, "beta": 124.87}, "sites": [["Sn", "2a", 0, 0, 0], ["Mo", "2d", 0, 0.5, 0.5], ["F", "4i", 0.2717, 0, 0.1553], ["F", "8j", 0.0593, 0.2761, 0.3397]], "relaxed_in": "r²SCAN+U (U = 2.7 eV on Mo)", "starting_structure": "a calculated one, made by putting other elements into a structure from the Materials Project or the Crystallography Open Database and relaxing it with the learned potential PET-OMat", "slab": {"atoms": 24, "thickness_A": 12.8, "surface_cell": {"a": 5.97, "b": 5.9, "gamma": 91.8}}}, "ground_state": {"method": "r²SCAN+U", "program": "dft", "energy_above_hull_meV_per_atom": 144, "magnetic_order": "ferromagnetic", "kind_of_order_is_decided_in_this_method": false}, "notes_on_the_results": {"notes": ["The slab, or the cell that it's set against, may not have kept the crystal's state of spins and orbitals. More than 3.5 Å below the face, neighbouring atoms move 1.5 Å against each other as the slab relaxes, so it may no longer be a piece of this crystal. The relaxed slab lies lower in energy than the crystal. So its figures are unreliable, and none is given as a value.", "The remaining notes are on the crystal's structure and ground state.", "The crystal's relaxation moved far from the starting structure.", "The crystal's relaxation began in space group Fm-3m with 8 atoms in the primitive cell, and didn't keep that symmetry.", "The magnetic order is undecided, since the lowest states are too close to rank with confidence.", "The gap depends on the order: in r²SCAN+U and on the same k-points, another state, with opposed spins and no net moment, has a gap that is 0.13 eV wider."], "on_the_method": {"known_error": "None applies, since it gives no value."}}, "run_times": {"this_property": ["The learned potential PET-OMat, first guess at the structure, which DFT may not use (8 atoms): 11 s on 4 vCPUs (AMD EPYC).", "The learned potential PET-OMat, screening and relaxations of candidate slabs, 3 runs (at most 96 atoms): from 1.8 min (1 face) to 9.1 min (13 faces) on 16 vCPUs, summing to 13 min.", "r²SCAN+U relaxation in a fixed cell, 6 runs (spin-polarised): from 24 s (8 atoms, 96 k-points, 6 steps) to 4.5 min (24 atoms, 9 k-points, cell with vacuum, 26 steps) on 16 vCPUs, summing to 14 min.", "r²SCAN+U single point, 2 runs (8 atoms, 96 k-points, spin-polarised): 14 to 15 s each on 4 vCPUs (AMD EPYC).", "r²SCAN+U single point, 4 runs (spin-polarised): from 11 s (16 atoms, 40 k-points) to 76 s (48 atoms, 8 k-points, cell with vacuum) on 16 vCPUs (Intel Xeon), summing to 3.2 min.", "r²SCAN+U single point with band energies (8 atoms, 48 k-points, bands at 1 k-point, spin-polarised): 9 s on 4 vCPUs (AMD EPYC).", "HSE06 single point, 2 runs (8 atoms, 48 k-points, spin-polarised): 21 to 29 s each on 16 vCPUs (Intel Xeon).", "PBEsol+U single point, 2 runs (8 atoms, 16 k-points, spin-polarised): 5 to 7 s each on 4 vCPUs (AMD EPYC).", "PBEsol+U search for the lowest filling of the orbitals (8 atoms, 16 k-points, spin-polarised, light settings): 22 s on 4 vCPUs (AMD EPYC).", "Together these used 8.4 vCPU-hours.", "These runs were for 3 cuts of its faces together."]}}